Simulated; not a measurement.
{"formula": "Ag2SnTeS2", "space_group": "Cmc2_1", "property": "dielectric response", "method": {"name": "r²SCAN perturbation theory for the field, and r²SCAN+rVV10 finite displacements for the vibrations, at 0 K", "program": "dft", "known_error": "In our tests against measurements, in r²SCAN, electronic permittivities over 5, in transition metals' compounds, were typically 16% too high (12 crystals), and static ones under 20 in those compounds were 13% off (10, mostly measured at room temperature)."}, "notes": ["In our tests on crystals that have gaps under 1.5 eV and no Pb or Bi, the electronic permittivity was up to 40% off.", "The indices and the reflectance, at normal incidence, hold well below the gap and above the vibrations, and the polarisability is by Clausius and Mossotti's relation. A single permittivity is a mean over directions, and the single index and the reflectance follow from the mean electronic permittivity. The principal indices are listed lowest first, and the birefringence is their spread.", "Tensors have x along a and y in the plane of a and b, and a Born tensor is that of the atom at its site's listed position, with a row for each direction of the field.", "The listed frequencies are harmonic, at Γ and transverse, with each degenerate set given once. Stability away from Γ wasn't calculated.", "The static permittivity is for a cell that keeps its shape, so it leaves out any part from a piezoelectric strain.", "The values leave out spin–orbit coupling.", "The remaining notes are on the crystal's structure and ground state.", "r²SCAN+rVV10 puts Cu's and Ag's filled d levels too high, so such a compound's gap is typically 0.6 to 1.1 eV too narrow, and can close."], "caution": "Some of these results are doubtful; see the notes after them.", "values": {"static_permittivity": 11.9, "electronic_permittivity": 9.03, "ionic_permittivity": 2.85, "refractive_index": 3.0, "principal_refractive_indices": [2.882, 3.014, 3.113], "birefringence": 0.231, "reflectance_below_the_gap": 0.251, "electronic_polarisability_Å3_per_formula_unit": 27.9, "static_permittivity_tensor": [[10.9, 0, 0], [0, 11.5, 0], [0, 0, 13.2]], "electronic_permittivity_tensor": [[8.31, 0, 0], [0, 9.09, 0], [0, 0, 9.69]], "born_charges_e": [{"site": "Ag", "mean": 1.16, "tensor": [[1.06, 0.03, -0.07], [0.22, 1.17, 0.02], [-0.13, 0.06, 1.25]]}, {"site": "Sn", "mean": 3.08, "tensor": [[2.85, 0, 0], [0, 2.94, 0.61], [0, -0.36, 3.46]]}, {"site": "Te", "mean": -1.41, "tensor": [[-0.51, 0, 0], [0, -1.5, -0.73], [0, -0.75, -2.23]]}, {"site": "S", "mean": -1.99, "tensor": [[-2.23, 0.37, 0.25], [0.56, -1.89, -0.23], [0.29, -0.14, -1.86]]}], "infrared_active_frequencies_cm-1": [23, 32, 40, 50, 50, 59, 59, 86, 87, 99, 105, 120, 151, 162, 167, 178, 209, 212, 216, 233, 241, 247, 332, 341, 355], "permittivity_that_each_adds": [0.07, 0.05, 0.2, 0.0, 0.01, 0.02, 0.01, 0.06, 0.0, 0.18, 0.01, 0.0, 0.07, 0.07, 0.61, 0.13, 0.39, 0.17, 0.27, 0.09, 0.0, 0.0, 0.13, 0.04, 0.26], "other_optical_frequencies_cm-1": [19, 26, 54, 106, 112, 216, 239, 353], "highest_polar_longitudinal_frequency_cm-1": 372}, "structure": {"cell": {"a": 12.358, "b": 7.323, "c": 7.091}, "sites": [["Ag", "8b", 0.1831, 0.1474, 0], ["Sn", "4a", 0, 0.3117, 0.4404], ["Te", "4a", 0, 0.3203, 0.8373], ["S", "8b", 0.1658, 0.1672, 0.3528]], "relaxed_in": "r²SCAN+rVV10", "starting_structure": "a calculated one from the Alexandria database"}, "ground_state": {"method": "r²SCAN+rVV10", "program": "dft", "energy_above_hull_meV_per_atom": 79, "magnetic_order": "none"}, "notes_on_the_results": {"notes": ["The least direct gap is only 0.52 eV in r²SCAN+rVV10, whose gaps are usually too narrow, so the electronic permittivity and the figures that grow with it may be too large. In our tests r²SCAN's ε∞ was 7% above measurement in GaAs, but 29% in Cu₂O, whose band edge has d states.", "Of the 2.85 that the ions add to the mean permittivity, 0.61 comes from the vibration at 167 cm⁻¹ (kinetic energy 48% Sn and 48% Te), 0.39 from that at 209 cm⁻¹ (84% S and 13% Ag) and 0.27 from that at 216 cm⁻¹ (81% S and 14% Ag). The lowest vibration that adds 0.1 or more is at 40 cm⁻¹ (61% Ag and 21% Sn), and adds 0.20. The polar vibrations' mean frequency, weighted by what each adds and taken over inverse squares, is 100 cm⁻¹. That leaves out those under 32 cm⁻¹, which together add only 0.07.", "The lowest optical vibration's kinetic energy is 61% Ag and 27% Te, and the highest one's 78% S and 22% Sn.", "The lowest frequency is too near zero to tell whether the crystal would distort, since for such a vibration a real one under 20 cm⁻¹ can't be told from an imaginary one."]}, "run_times": {"this_property": ["r²SCAN+rVV10 finite-difference Γ-point phonons with their ground state (12 atoms, 120 k-points): 4.5 min on 16 vCPUs (Intel Xeon).", "r²SCAN DFPT permittivity and Born charges with their ground state (12 atoms, 120 k-points, further k-points of its own for the field's response): 92 s on 16 vCPUs (AMD EPYC).", "Together these used 96 vCPU-minutes."]}}